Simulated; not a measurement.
{"formula": "Lu2Cu2O2SeS", "space_group": "P4mm", "property": "band gap", "method": {"name": "HSE06, without phonons or spin–orbit coupling, but for the values that name the coupling", "program": "dft", "known_error": "In our tests on 80 compounds of Cu or Ag, HSE06 missed the measured gap by 0.35 eV on average, and was usually too narrow."}, "structure": {"cell": {"a": 3.775, "c": 8.515}, "sites": [["Lu", "1a", 0, 0, 0], ["Lu", "1b", 0.5, 0.5, 0.2583], ["Cu", "2c", 0.5, 0, 0.6529], ["O", "2c", 0.5, 0, 0.129], ["Se", "1a", 0, 0, 0.4531], ["S", "1b", 0.5, 0.5, 0.8181]], "relaxed_in": "r²SCAN", "starting_structure": "a calculated one from the Open Quantum Materials Database"}, "values": {"band_gap_eV": 2.35, "gap_type": "direct", "valence_top_at": "Γ", "conduction_bottom_at": "Γ", "least_direct_gap_eV": 2.35, "band_gap_with_spin_orbit_eV": 2.29}, "ground_state": {"method": "r²SCAN", "program": "dft", "energy_above_hull_meV_per_atom": 69, "band_gap_eV": 1.66, "magnetic_order": "none"}, "notes_on_the_results": {"notes": ["The gap with spin–orbit coupling is HSE06's, less the 0.06 eV that the coupling takes from the gap in r²SCAN on this structure."]}, "run_times": {"this_property": ["HSE06 single point with band energies (8 atoms, 72 k-points, bands at 2 k-points): 34 s on 16 vCPUs (Intel Xeon).", "r²SCAN+SOC single point with band energies (8 atoms, 72 k-points, with a search for the band edges over many further k-points): 39 s on 16 vCPUs (Intel Xeon).", "Together these used 19 vCPU-minutes.", "Of these, the runs added for a study of the band edges with spin–orbit coupling (methods run: r²SCAN+SOC) used 10 vCPU-minutes.", "A calculation may also rest on runs that weren't added for it."]}}